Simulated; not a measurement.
{"material": "amorphous In₇₆Ga₁₈Zn₆ oxide", "family": "amorphous oxide semiconductors", "design": {"base": "In", "second": "Zn", "second_percent": 6, "third": "Ga", "third_percent": 18, "fourth": null, "fourth_percent": 0}, "nominal_atomic_percent": {"Ga": 7.29, "In": 30.77, "O": 59.51, "Zn": 2.43}, "method": "The learned potential PET-MAD-S 1.6 cooled 6 melts of about 100 atoms (starting temperature 3000 to 3800 K) at 67 to 220 K/ps, with its pressure corrected to DFT's, to 45% of their starting temperature, and then to 300 K in a few ps. r²SCAN+rVV10 then relaxed each glass's atoms and volume at 0 K. Springs kept the hot anions from pairing. So fast a quench leaves more disorder than a real glass has, and the composition may really crystallise or unmix. VASP then calculated the cells in r²SCAN+rVV10 at one k-point, without spin. A cell counts as relaxed if no force is over 0.15 eV/Å. A learned potential proposes how the ions follow a strain or a field, and directions in which it slides are pinned. That can leave one cell's modulus a fifth too high. The moduli are Voigt's averages, an upper bound. Neighbours are counted within 1.32 times the cation's usual distance to its three nearest anions, and their means are over the cations. The mean bond length averages each kind of bond's median. The formation energy is from the elements' crystals and molecules, whose runs had their own cutoff and k-meshes, with no correction. The electrons' responses are plain r²SCAN's. ε∞ is from our DFT code, by perturbation theory on a 3×3×3 mesh, with the cells as VASP had relaxed them. The ions' part of κ is VASP's, with Born charges from a finite field at one k-point. The spectrum is VASP's, of independent electrons on a 3×3×3 mesh, with the empty bands raised by HSE06's shift. Tauc's line is fitted where α is 30,000 to 200,000 per cm, and no gap is given where it ends well below the cells' lowest transitions. The index is at 633 nm, from our DFT code's ε∞, with that spectrum's dispersion.", "check_against_measurements": {"summary": "Against measurements on dense films and bulk glasses of oxides and oxynitrides, this method's mean error, and its root-mean-square error in a change, were: density 1% low and 5% (45 cases); Young's modulus 18% low and 21% (29 cases); index 1% high and 3% (34 cases); dielectric constant κ 3% low and 37% (76 cases); Tauc gap 13% low and 23% (31 cases, and 1 with no value). Over amorphous materials of all sorts, they were 1% high and 2% for 50 bond lengths, and 1% high and 13% for 53 coordination numbers. No formation energy or thermal conductivity was compared. Those cases had ε∞ from VASP's finite field at one k-point, so the index and κ with our DFT code's ε∞ haven't been compared with measurements.", "properties": {"density": {"bar": "met", "least_change_taken_as_resolved": "12%"}, "Young's modulus": {"bar": "missed, with an error in a change of 21% (23% among films), against a bar of 11% and 64% for predicting no change", "least_change_taken_as_resolved": "26%"}, "refractive index": {"bar": "missed, with an error in a change of 4.1% among films, against a bar of 3.5% and 19% for predicting no change", "least_change_taken_as_resolved": "7%"}, "dielectric constant κ": {"bar": "missed, with an error in a change of 37% (45% among films), against a bar of 15% and 90% for predicting no change", "least_change_taken_as_resolved": "57%"}, "mean bond length": {"bar": "missed, with an error in a change of 2.7% among films, against a bar of 2% and 22% for predicting no change", "least_change_taken_as_resolved": "4%"}, "mean coordination number": {"bar": "missed, with an error in a change of 13% (15% among films), against a bar of 10% and 69% for predicting no change", "least_change_taken_as_resolved": "17%"}}}, "density_g_per_cm3": {"mean": 6.538, "standard_error": 0.042, "cells": 6}, "youngs_modulus_gpa": {"mean": 104.757, "standard_error": 4.981, "cells": 6}, "refractive_index": {"mean": 2.158, "standard_error": 0.006, "cells": 4}, "static_dielectric_constant": {"mean": 15.664, "standard_error": 0.204, "cells": 4}, "mean_coordination": {"mean": 5.273, "standard_error": 0.053, "cells": 6}, "mean_bond_length_angstrom": {"mean": 2.105, "standard_error": 0.005, "cells": 6}, "formation_energy_ev_per_atom": {"mean": -1.811, "standard_error": 0.005, "cells": 6}, "reuss_lower_bound_on_youngs_modulus_gpa": 93.998, "neighbours": {"Ga": {"O": {"number": 4.386, "median_distance_angstrom": 1.88}}, "In": {"O": {"number": 5.527, "median_distance_angstrom": 2.153}}, "O": {"Ga": {"number": 0.542, "median_distance_angstrom": 1.88}, "In": {"number": 2.857, "median_distance_angstrom": 2.153}, "Zn": {"number": 0.185, "median_distance_angstrom": 2.033}}, "Zn": {"O": {"number": 4.714, "median_distance_angstrom": 2.033}}}, "notes_on_the_results": {"remarks": ["1 of the 6 melts showed Bragg peaks at first, and ended amorphous only when cooled again, faster.", "HSE06's highest filled and lowest empty levels at Γ, which may be a defect's, lie 2.01, 2.25, 2.19, 2.07 eV apart in the cells. It puts the six levels on each side of the gap 1.10 eV further apart, on average, than r²SCAN does.", "No Tauc gap is given, since the fitted line ends below the cells' lowest transitions.", "The cells' own indices are 2.170, 2.163, 2.144, 2.152, and those cells' mean density is 6.560 g/cm³."]}, "run_times": ["r²SCAN response to a field in our DFT code, 4 runs (99 to 101 atoms): 28 to 34 s each on one H100."]}